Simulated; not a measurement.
{"formula": "Zr4AuGeC2", "space_group": "P-6m2", "property": "relaxed structure and formation energy", "method": {"name": "r²SCAN", "program": "dft", "known_error": "On alloys and other crystals with few anions or none in our tests, it missed measured formation enthalpies by 0.05 eV per atom and volumes by 1.5% on average. Its competing phases and elements may have used any of our builds. Put on one zero, their energies agreed within 0.13 meV per atom in nine of ten, but about one magnetic run in fifty ended in another state."}, "notes": ["A learned potential took the relaxation's first steps, and DFT finished it. No distortion of lower symmetry was looked for, except any that an order of spins or orbitals brings, so the crystal may be unstable against one.", "The values with spin–orbit coupling rest on a further run, with no atom moved. All the others leave it out.", "The hull is built from a list of measured and predicted phases of these elements, in the same method. Most of those were relaxed by a learned potential and then loosely by DFT, which in a few left the potential's cell as it was.", "In our tests the cohesive energies of 22 transition metals missed by 0.4 eV per atom on average, and a compound carries its elements' errors in proportion.", "The states at the Fermi level are averaged over about 0.1 eV.", "A label such as Zr1 counts that element's sites, in the structure's order.", "Our list of phases has no other structure of this formula, so none was compared."], "values": {"formation_energy_eV_per_atom": -0.837, "energy_above_hull_meV_per_atom": 77, "cohesive_energy_eV_per_atom": 6.5, "band_gap_eV": 0.0, "states_at_fermi_level_per_eV_per_atom": 0.46, "unenhanced_sommerfeld_coefficient_mJ_per_K2_per_mol_of_atoms": 1.09, "density_g_per_cm3": 8.14, "volume_Å3_per_atom": 16.79, "magnetic_order": "none", "formation_energy_with_spin_orbit_eV_per_atom": -0.844, "band_gap_with_spin_orbit_eV": 0.0, "states_at_fermi_level_with_spin_orbit_per_eV_per_atom": 0.49, "dimensions_of_bonding": 3, "is_polar": false, "nearest_neighbours_Å": {"Zr–C": 2.31, "Zr–Ge": 2.89, "Zr–Au": 2.95}, "neighbours": {"Zr1": "3 C at 2.31 Å, 3 Ge at 2.89 Å and 9 Zr (3 at 3.21 and 6 at 3.34 Å)", "Zr2": "3 C at 2.32 Å, 3 Au at 2.95 Å and 9 Zr (3 at 3.21 and 6 at 3.34 Å)", "Au": "6 Zr at 2.95 Å and 6 Au at 3.34 Å [anticuboctahedron]", "Ge": "6 Zr at 2.89 Å [distorted trigonal prism]", "C": "6 Zr (3 at 2.31 and 3 at 2.32 Å) [CZr₆ octahedron]"}, "shortest_distances_of_other_pairs_Å": {"Ge–Ge": 3.34}, "lowest_mixture_of_other_formulas": [{"formula": "ZrC", "space_group": "Fm-3m", "share_of_atoms": 0.458, "formation_energy_eV_per_atom": -1.003, "structure_is_from": "the Materials Project"}, {"formula": "Zr10Ge6C", "space_group": "P-31m", "share_of_atoms": 0.354, "formation_energy_eV_per_atom": -0.944, "structure_is_by_analogy": true}, {"formula": "ZrAu2", "space_group": "I4/mmm", "share_of_atoms": 0.188, "formation_energy_eV_per_atom": -0.637, "structure_is_from": "the Materials Project"}], "energy_above_that_mixture_meV_per_atom": 77}, "structure": {"cell": {"a": 3.342, "c": 13.889}, "sites": [["Zr", "2g", 0, 0, 0.3452], ["Zr", "2h", "1/3", "2/3", 0.1608], ["Au", "1a", 0, 0, 0], ["Ge", "1d", "1/3", "2/3", 0.5], ["C", "2i", "2/3", "1/3", 0.254]], "relaxed_in": "r²SCAN", "before_relaxation": {"source": "a calculated one from the Open Quantum Materials Database", "space_group": "P-6m2", "cell": {"a": 3.342, "c": 14.034}, "sites": [["Zr", "2g", 0, 0, 0.3443], ["Zr", "2h", "1/3", "2/3", 0.1614], ["Au", "1a", 0, 0, 0], ["Ge", "1d", "1/3", "2/3", 0.5], ["C", "2i", "2/3", "1/3", 0.2532]]}}, "notes_on_the_results": {"notes": ["Through its 3 C, each Zr shares edges with 3 Zr, and corners with 9 Zr (Zr–C–Zr 92 to 179°). That count leaves out Au and Ge.", "The formation energy is relative to ω-Zr (lower in r²SCAN than its usual form), fcc Au, diamond Ge and graphite.", "No lower state came from starting with parallel or opposed spins."]}, "run_times": {"relaxation_and_ground_state": ["The learned potential PET-MAD, first guess at the structure, which DFT may not use (8 atoms): 13 s on 4 vCPUs (AMD EPYC).", "r²SCAN single point, 10 runs (8 atoms): from 8 s (363 k-points, light settings) to 20 s (363 k-points, spin-polarised, light settings) on 4 vCPUs (AMD EPYC), summing to 2.1 min.", "r²SCAN single point, 3 runs (16 atoms, spin-polarised, light settings): from 24 s (242 k-points) to 32 s (288 k-points) on 16 vCPUs (AMD EPYC), summing to 80 s.", "r²SCAN relaxation (8 atoms, 363 k-points, 5 steps): 15 s on 4 vCPUs (AMD EPYC).", "r²SCAN relaxation (8 atoms, 900 k-points, 4 steps): 13 s on 16 vCPUs (AMD EPYC).", "r²SCAN single point with band energies (8 atoms, 432 k-points, bands at 150 k-points): 24 s on 4 vCPUs (AMD EPYC).", "r²SCAN single point with density of states (8 atoms, 243 k-points, 1,944-point k-mesh for the density of states): 17 s on 4 vCPUs (AMD EPYC).", "r²SCAN+SOC single point with density of states (8 atoms, 243 k-points, 1,944-point k-mesh for the density of states): 22 s on 16 vCPUs (AMD EPYC).", "Together these used 44 vCPU-minutes."]}}